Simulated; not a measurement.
{"formula": "KZn4P3", "space_group": "R-3m", "property": "point defect", "of": {"defect": "Zn on K's site"}, "method": {"name": "r²SCAN supercell at one k-point, searched from several starting structures in PBEsol, corrected for its size, and set against HSE06's band edges", "program": "VASP 6.6.1, with our DFT code for the band edges and the permittivity, and pydefect 0.10.1 for the correction"}, "notes": ["Charges from +1 to −1 were calculated, in a supercell of 56 atoms whose images lie 10.6 Å apart. There, at one mean-value k-point, away from Γ, VASP relaxed twelve defect structures with PBEsol, and then, with r²SCAN, the best at each charge that the defect held. A relaxation stops, often at its first step in the second functional, once it is predicted to gain under 4 meV more in the first or 8 meV in the second, and that gain is counted. One that runs out of steps may have up to 50 meV left. The size correction (after Kumagai and Oba) uses a static permittivity of 18 to 29 by axis.", "Only the nearest neighbours are listed, so longer bonds may be left out."], "caution": "The crystal's structure or ground state is in some doubt; see the notes after the results.", "values": {"host_band_gap_eV": 1.2, "stable_charges": [1, -1], "transition_levels": [{"charges": "+1/-1", "above_valence_band_eV": 0.78, "below_conduction_band_eV": 0.42}], "formation_energy_with_fermi_level_at_valence_band_top_eV": {"+1": 0.34, "-1": 1.89}, "formation_energy_with_fermi_level_in_mid_gap_eV": 0.94, "growth_for_these_energies": {"favours_the_defect": "most", "chemical_potentials_from_elements_at_0_K_eV": {"Zn": 0.0, "K": -1.21}, "in_equilibrium_with": ["elemental Zn", "solid Zn₃P₂ from the Materials Project"]}, "opposite_growth": {"chemical_potentials_from_elements_at_0_K_eV": {"Zn": -0.26, "K": -1.15}, "in_equilibrium_with": ["solid ZnP₂ from the Materials Project", "solid KZnP from the Materials Project"], "adds_to_formation_energy_eV": 0.32}}, "structure": {"cell": {"a": 4.015, "c": 34.23}, "sites": [["K", "3a", 0, 0, 0], ["Zn", "6c", 0, 0, 0.1964], ["Zn", "6c", 0, 0, 0.4134], ["P", "3b", 0, 0, 0.5], ["P", "6c", 0, 0, 0.265]], "relaxed_in": "r²SCAN", "starting_structure": "a measured one from the Crystallography Open Database"}, "ground_state": {"method": "r²SCAN", "program": "our DFT code", "energy_above_hull_meV_per_atom": 0, "magnetic_order": "none"}, "notes_on_the_results": {"notes": ["Aligned by the mean electrostatic potential, HSE06's valence-band top lies 0.28 eV below r²SCAN's, and its conduction-band bottom 0.18 eV above r²SCAN's, whose gap is 0.73 eV with the supercell's settings. Unless it is said below, a deep level stays put while those edges move, so its depth changes by that edge's shift.", "The level (+1/−1) takes more than one electron at once (negative U), and there the charge 0 lies 0.41 eV higher by a hydrogen-like estimate.", "At a charge of +1, it has 3 P at 2.34 Å and 3 Zn at 2.72 to 2.75 Å, where K had 6 P at 3.29 Å, 6 Zn at 3.59 Å and 6 K at 4.02 Å (of which 6 K are now 4.31 to 4.36 Å away, 3 Zn are now 4.98 Å away and 3 P are now 4.85 Å away), and lies 1.8 Å off the site. At a charge of −1, it has 5 P at 3.00 to 3.65 Å, 3 Zn at 3.38 Å and 6 K at 3.88 to 3.93 Å, where K had 6 P at 3.29 Å, 6 Zn at 3.59 Å and 6 K at 4.02 Å (of which 3 Zn are now 3.81 Å away and 1 P is now 3.69 Å away), and lies 0.4 Å off the site.", "The remaining notes are on the crystal's structure and ground state.", "Learned potentials relaxed some other structures of this formula and put them higher, and DFT didn't calculate them, so one may still be lower.", "At its size, the gap in r²SCAN is typically 20 to 40% too narrow, by our tests, and can be under half the real one."], "on_the_method": {"known_error": "This sort of defect wasn't checked systematically, but donors' levels deeper than 0.1 eV were 0.4 eV from measured ones on average, and anion vacancies' 0.6 eV; formation energies were 0.5 eV off for Schottky and Frenkel pairs, nearly all in halides, and a like calculation of neutral oxygen vacancies was 0.8 eV off."}}, "run_times": {"this_property": ["Our DFT code, r²SCAN single point (8 atoms, 100 k-points): 7 s on 4 vCPUs (Intel Xeon).", "Our DFT code, HSE06 single point with band energies (8 atoms, 98 k-points, bands at 1 k-point): 18 s on 16 vCPUs (AMD EPYC).", "Our DFT code, r²SCAN single point with band energies (8 atoms, 98 k-points, bands at 4 k-points): 7 s on 4 vCPUs (Intel Xeon).", "Our DFT code, r²SCAN DFPT Γ-point phonons, permittivity and Born charges with their ground state (8 atoms, 169 k-points, 512-point k-mesh for the density and further k-points of its own for the field's response): 2.1 min on 16 vCPUs (Intel Xeon).", "pydefect, finite-size charge corrections, 11 runs: 2 to 3 s each on 4 vCPUs (AMD EPYC), summing to 29 s.", "Its runs, timed or not, include those on the perfect crystal, and any on an element, but not those behind its hull of competing phases."]}}